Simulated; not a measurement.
{"formula": "Fe5Rh3", "space_group": "Cmmm", "property": "magnetic ground state among collinear orders", "method": {"name": "r²SCAN", "program": "dft", "known_error": "On metals of V to Ni other than oxides and halides in our tests, it told rightly whether a magnet has a net moment or is an antiferromagnet in 82 of 96, made strong magnets' net moments 14% too large on average, and gave moments to 13 of 22 that have no magnetic order. Its competing phases and elements may have used any of our builds. Put on one zero, their energies agreed within 0.13 meV per atom in nine of ten, but about one magnetic run in fifty ended in another state."}, "notes": ["The moments are spins alone, and a site's is that within a sphere whose radius is about 0.4 of its atom's shortest bond.", "A label such as Fe1 counts that element's sites, in the structure's order.", "Moments that are too large can reverse the polarisation's sign, as they do in iron.", "In our tests r²SCAN made most magnetic metals' net moments too large, a few by over half. A weak moment can be several times too large, and even a large one may not be real."], "caution": "Some of these results are doubtful; see the notes after them.", "structure": {"cell": {"a": 5.93, "b": 8.392, "c": 4.188}, "sites": [["Fe", "2a", 0, 0, 0], ["Fe", "4e", 0.25, 0.25, 0], ["Fe", "4h", 0.2427, 0, 0.5], ["Rh", "2b", 0.5, 0, 0], ["Rh", "4j", 0, 0.2509, 0.5]], "relaxed_in": "r²SCAN", "starting_structure": "a calculated one from the Alexandria database"}, "values": {"magnetic_order": "ferromagnetic", "kind_of_order_is_decided_in_this_method": true, "net_moment_μB_per_formula_unit": 18.55, "magnetisation_T": 2.07, "site_moments_μB": {"Fe1": 2.85, "Fe2": 3.32, "Fe3": 3.31, "Rh1": 1.04, "Rh2": 1.04}, "spin_polarisation_at_fermi_level_percent": -40, "list_of_orders": [{"order": "parallel spins", "energy_meV_per_magnetic_atom": 0}, {"order": "spins opposed in none of the Fe1–Fe3 pairs at 2.54 Å, half of the Fe1–Fe2 pairs at 2.57 Å and all of the Fe2–Fe2 pairs at 2.97 Å", "energy_meV_per_magnetic_atom": 201}, {"order": "spins opposed in none of the Fe1–Fe3 pairs at 2.54 Å, half of the Fe1–Fe2 pairs at 2.57 Å and none of the Fe2–Fe2 pairs at 2.97 Å", "energy_meV_per_magnetic_atom": 220}, {"order": "spins opposed in all of the Fe1–Fe3 pairs at 2.54 Å, half of the Fe1–Fe2 pairs at 2.57 Å and none of the Fe2–Fe2 pairs at 2.97 Å", "energy_meV_per_magnetic_atom": 352}]}, "ground_state": {"method": "r²SCAN", "program": "dft", "energy_above_hull_meV_per_atom": 0}, "notes_on_the_results": {"notes": ["By their coarse meshes of k-points, the list's energies can be several meV off.", "The polarisation is averaged over about 0.1 eV, and is negative since it favours the minority spin.", "This is the lowest state found from 20 collinear starts. The list's distances and energies, per Fe, are from rougher runs with fewer k-points, on the structure relaxed from parallel spins. With the two compared states relaxed and with the full k-points, the best other state lies 192 meV per Fe higher. The list leaves out further states, from +227 up.", "The ground state leaves out spin–orbit coupling, which is strong on Rh, and can change or remove the moments, and with them the order and any gap."]}}